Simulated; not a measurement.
{"formula": "Ta2Nb5Al", "space_group": "I4/mmm", "property": "orbital make-up of the electronic states", "method": {"name": "r²SCAN, with Löwdin's projections of the states", "program": "our DFT code", "known_error": "In our tests on 61 crystals, our DFT code and VASP agreed within 0.05 eV on a centre and 1 point on a share nine times in ten, but another choice of orbitals often changes a share by 10 to 60% of itself, and typically moves a centre by 0.1 eV, or by 0.3 for an early metal's d and 0.7 for a metal's p."}, "notes": ["Our DFT code projects the states on free atoms' orbitals, made orthogonal by Löwdin's method, and our own script averages over energy, so counts and shares are approximate.", "A shell's centre is the mean energy of the middle 80% of its filled states, over all its element's atoms, and its marks are the means around their 10% and 90% points. Its count includes its share of the bonds, so a formally empty shell has one too.", "Energies are from the Fermi level, and states are counted down to −17 eV. A shell may have gaps between its marks, so its centre is a mean and needn't be a level. Weight in a distant band can pull a mark far out, and the centre too.", "Densities of states are of both spins, and are converged to about 5%, except beside narrow peaks and in dips. Those at the Fermi level are averaged over about 0.1 eV, so beside a steep edge they take in its tail.", "The rest of the states lies in shells that aren't named, such as most elements' outer s, or in no orbital, as between the atoms. Most metals' empty p shells aren't projected on, so their neighbours' counts and shares take in part of that weight.", "These states are calculated without spin–orbit coupling, which would split Ta 5d."], "values": {"filled_shells": {"Ta 5d": {"electrons_per_atom": 3.9, "centre_eV": -1.78, "lower_mark_eV": -3.6, "upper_mark_eV": -0.4}, "Nb 4d": {"electrons_per_atom": 4.3, "centre_eV": -1.77, "lower_mark_eV": -3.7, "upper_mark_eV": -0.3}, "Al 3p": {"electrons_per_atom": 2.3, "centre_eV": -2.53, "lower_mark_eV": -4.4, "upper_mark_eV": -0.5}}, "states_at_the_fermi_level_per_eV_per_atom": 1.18, "mean_states_per_eV_per_atom_in_ranges_from_the_fermi_level": {"−1.5 to 0 eV": 1.27, "−0.3 to 0 eV": 1.24, "0 to 0.3 eV": 1.01, "0 to 1.5 eV": 0.73}, "shares_at_the_fermi_level_percent": {"Nb 4d": 62, "Ta 5d": 21, "Al 3p": 4, "the rest": 13}, "states_at_the_fermi_level_per_eV_per_atom_of_its_element": {"Ta 5d": 1.0, "Nb 4d": 1.17, "Al 3p": 0.38}}, "structure": {"cell": {"a": 4.662, "c": 13.136}, "sites": [["Ta", "4e", 0, 0, 0.2502], ["Nb", "2a", 0, 0, 0], ["Nb", "8g", 0, 0.5, 0.126], ["Al", "2b", 0, 0, 0.5]], "relaxed_in": "r²SCAN", "starting_structure": "a calculated one from the Alexandria database"}, "ground_state": {"method": "r²SCAN", "program": "our DFT code", "energy_above_hull_meV_per_atom": 79, "magnetic_order": "none"}, "notes_on_the_results": {"notes": ["Within 1.5 eV of the Fermi level the density of states, per eV and atom and averaged over about 0.1 eV, is highest (1.57) at −0.90 eV. It stays above half of that from −2.48 to +0.33 eV, which reaches beyond those 1.5 eV. Within 1.5 eV of the Fermi level it is lowest (0.43) at the upper end of that range."]}, "run_times": {"this_property": ["Our DFT code, r²SCAN single point with density of states (8 atoms, 8×8×8 k-mesh, 15×15×15 k-mesh for the density of states): 24 s on 16 vCPUs (Intel Xeon)."]}}